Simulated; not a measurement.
{"formula": "V4GaC3", "space_group": "P6_3/mmc", "property": "phonon-limited electrical resistivity", "method": {"name": "Harmonic phonons and their coupling to the electrons by linear response in r²SCAN, without spin–orbit coupling, and then the Boltzmann equation, whose result our own script scales to the converged plasma energy", "program": "dft", "known_error": "In our tests it gave 0.35 to 1.6 times the measured resistivities of 37 compounds, and typically 0.85 times."}, "notes": ["The mesh of phonons stands for a supercell 12 Å wide. The electrons' smearing of 0.4 eV, with which the phonons were calculated, can hide a weak charge-density wave. For the sums over the Fermi surface, the phonons and their coupling were interpolated onto a much denser mesh.", "The resistivity that is given without an axis is the inverse of the conductivity's mean over directions, the mean free path is a mean too, and the plasma energy a root mean square.", "In our tests on 20 superconductors, λ in r²SCAN was typically 1.5 times the value inferred from experiment."], "caution": "Some of these results are doubtful; see the notes after them.", "values": {"resistivity_300K_microohm_cm": 33, "resistivity_by_axis_300K_microohm_cm": {"a": 25, "c": 95}, "resistivity_rise_300K_percent_per_K": 0.46, "resistivity_77K_microohm_cm": 2.2, "resistivity_of_8nm_wire_along_best_of_three_axes_300K_microohm_cm": 41, "current_weighted_mean_free_path_300K_nm": 6.9, "drude_lifetime_300K_fs": 22, "electronic_thermal_conductivity_by_wiedemann_franz_300K_W_per_m_K": 22, "plasma_energy_eV": 2.6, "plasma_energy_by_axis_eV": {"a": 3.0, "c": 1.5}, "root_mean_square_fermi_speed_1e6_m_per_s": 0.27, "states_of_both_spins_at_fermi_level_per_eV_per_atom": 0.38, "electron_phonon_coupling_lambda": 0.22, "transport_electron_phonon_coupling": 0.24, "phonon_energy_below_which_half_of_the_transport_coupling_lies_meV": 34, "phonon_energy_below_which_half_of_the_resistivity_at_77K_lies_meV": 23}, "structure": {"cell": {"a": 2.916, "c": 22.451}, "sites": [["V", "4e", 0, 0, 0.1557], ["V", "4f", "1/3", "2/3", 0.0549], ["Ga", "2c", "1/3", "2/3", 0.25], ["C", "2a", 0, 0, 0], ["C", "4f", "1/3", "2/3", 0.6088]], "relaxed_in": "r²SCAN", "starting_structure": "a calculated one, made by putting other elements into a structure from the Materials Project or the Crystallography Open Database and relaxing it with the learned potential PET-OMat"}, "ground_state": {"method": "r²SCAN", "program": "dft", "energy_above_hull_meV_per_atom": 0, "magnetic_order": "none"}, "notes_on_the_results": {"notes": ["In μΩ cm, the resistivity is 1207 times the transport coupling, λ_tr, over the square of the plasma energy in eV, times 0.81 for how fully 300 K excites the phonons, and times 0.95 for the rest: the current favours the states that scatter least, and the bands change within kT of the Fermi level. The rise with temperature and the value at 77 K are by Ziman's formula, which at 77 K lay 10 to 80% above the full Boltzmann equation in our tests.", "The wire is a square one along a, the best of three directions at right angles, whose walls scatter every electron diffusely. Wires in other directions may differ: in our two tests on cubic metals, they gave up to 7% more in NiAl, and about twice as much in ReO₃.", "The mean free path isn't scaled to the converged plasma energy, and its convergence with the mesh for the Fermi surface wasn't checked. With an eighth of the points on the mesh for the Fermi surface, the resistivity comes out within 1%, and the wire's differs by under 1%. The full mesh's density of states is within 3% of the converged one. The phonons' own mesh wasn't refined. At q = (0, 0, 0.5) and q = (0.5, 0, 0.5) in the reciprocal axes of the cell that is given, where a distortion would double the primitive cell, the phonons are merely interpolated, so an instability there could be missed."]}, "run_times": {"this_property": ["r²SCAN single point, 2 runs (16 atoms): 7 s (64 k-points) and 34 s (867 k-points) on 4 vCPUs (Intel Xeon).", "r²SCAN relaxation (16 atoms, 338 k-points, 4 steps): 13 s on 16 vCPUs (Intel Xeon).", "r²SCAN DFPT electron–phonon coupling with its ground state, Boltzmann resistivity and Eliashberg equations (16 atoms, 432 k-points, 16-point q-mesh, 8,192-point fine k- and q-mesh): 60 min on 60 vCPUs (Intel Xeon).", "Together these used 60 vCPU-hours."]}}